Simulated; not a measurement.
{"material": "amorphous Si₇₂B₂₈ oxide", "family": "silicate glasses and oxynitrides", "design": {"base": "Si", "second": "B", "second_percent": 28, "third": null, "third_percent": 0, "fourth": null, "fourth_percent": 0, "nitrogen": 0}, "nominal_atomic_percent": {"B": 9.79, "O": 65.03, "Si": 25.17}, "method": "One cell of this glass, which learned potentials quenched from the melt and DFT then relaxed. One cell's values scatter about the glass's. Springs kept the hot anions from pairing. So fast a quench leaves more disorder than a real glass has, and the composition may really crystallise or unmix. VASP then calculated the cells in r²SCAN+rVV10 at one k-point, without spin. A cell counts as relaxed if no force is over 0.15 eV/Å. A learned potential proposes how the ions follow a strain or a field, and directions in which it slides are pinned. That can leave one cell's modulus a fifth too high. The moduli are Voigt's averages, an upper bound. Neighbours are counted within 1.32 times the cation's usual distance to its three nearest anions, and their means are over the cations. The mean bond length averages each kind of bond's median. The formation energy is from the elements' crystals and molecules, whose runs had their own cutoff and k-meshes, with no correction. The electrons' responses are plain r²SCAN's. The spectrum is of independent electrons on a finer mesh, with the empty bands raised by HSE06's shift. Tauc's line is fitted where α is 30,000 to 200,000 per cm, and no gap is given where it ends well below the cells' lowest transitions. The index is at 633 nm, from ε∞ in a finite field, with that spectrum's dispersion.", "check_against_measurements": {"summary": "Against measurements on dense films and bulk glasses of oxides and oxynitrides, this method's mean error, and its root-mean-square error in a change, were: density 1% low and 5% (45 cases); Young's modulus 18% low and 21% (29 cases); index 1% high and 3% (34 cases); dielectric constant κ 3% low and 37% (76 cases); Tauc gap 13% low and 23% (31 cases, and 1 with no value). Over amorphous materials of all sorts, they were 1% high and 2% for 50 bond lengths, and 1% high and 13% for 53 coordination numbers. No formation energy or thermal conductivity was compared.", "properties": {"density": {"bar": "met", "least_change_taken_as_resolved": "12%"}, "Young's modulus": {"bar": "missed, with an error in a change of 21% (23% among films), against a bar of 11% and 64% for predicting no change", "least_change_taken_as_resolved": "26%"}, "refractive index": {"bar": "missed, with an error in a change of 4.1% among films, against a bar of 3.5% and 19% for predicting no change", "least_change_taken_as_resolved": "7%"}, "dielectric constant κ": {"bar": "missed, with an error in a change of 37% (45% among films), against a bar of 15% and 90% for predicting no change", "least_change_taken_as_resolved": "57%"}, "Tauc gap": {"bar": "missed, with an error in a change of 23%, against a bar of 9% and 39% for predicting no change", "least_change_taken_as_resolved": "26%"}, "mean bond length": {"bar": "missed, with an error in a change of 2.7% among films, against a bar of 2% and 22% for predicting no change", "least_change_taken_as_resolved": "4%"}, "mean coordination number": {"bar": "missed, with an error in a change of 13% (15% among films), against a bar of 10% and 69% for predicting no change", "least_change_taken_as_resolved": "17%"}}}, "atoms_in_the_cell": {"B": 10, "O": 67, "Si": 26}, "density_g_per_cm3": 2.14, "youngs_modulus_gpa": 46.108, "mean_coordination": 3.722, "mean_bond_length_angstrom": 1.562, "formation_energy_ev_per_atom": -2.864, "static_dielectric_constant": 3.64, "refractive_index": 1.462, "tauc_gap_ev": 8.437, "bulk_modulus_gpa": 25.281, "shear_modulus_gpa": 19.276, "electronic_dielectric_constant": 2.115, "hse06_gap_between_levels_at_gamma_ev": 7.292, "failures": [], "structure_from_the_learned_potential": {"cubic_cell_side_angstrom": 11.415, "positions_angstrom": {"B": [[7.467, 9.919, 1.743], [7.592, 10.142, 10.768], [1.412, 6.525, 5.242], [1.751, 9.185, 2.653], [9.21, 4.084, 3.891], [3.989, 11.315, 1.06], [6.84, 1.24, 4.597], [3.781, 2.6, 6.957], [7.853, 5.375, 0.059], [2.264, 1.044, 0.05]], "O": [[5.187, 8.039, 10.812], [6.173, 10.279, 6.563], [7.101, 6.423, 3.52], [11.263, 1.207, 2.336], [11.329, 6.091, 1.703], [9.747, 8.892, 5.788], [4.796, 0.567, 1.922], [7.138, 6.481, 0.426], [4.589, 5.738, 0.396], [7.203, 4.334, 10.878], [4.719, 3.528, 6.62], [7.566, 9.364, 0.498], [0.776, 10.111, 2.436], [10.691, 4.519, 6.905], [0.311, 6.84, 5.964], [6.494, 10.19, 9.963], [3.519, 5.765, 6.844], [6.156, 5.582, 5.892], [11.12, 3.579, 1.091], [8.708, 6.43, 5.533], [3.203, 1.27, 10.495], [9.836, 1.501, 0.197], [2.4, 3.061, 3.775], [1.985, 6.175, 0.051], [10.728, 11.063, 6.92], [2.384, 7.442, 5.007], [8.212, 0.222, 7.459], [3.089, 3.828, 10.686], [9.267, 4.636, 2.658], [7.716, 0.159, 4.738], [5.97, 8.328, 4.798], [1.128, 5.798, 8.199], [7.355, 11.283, 1.825], [0.817, 2.58, 5.878], [7.449, 9.106, 2.836], [2.538, 7.938, 8.001], [3.354, 2.526, 8.255], [0.88, 9.505, 5.546], [10.121, 1.085, 9.026], [9.767, 2.123, 6.614], [2.644, 0.224, 1.072], [1.732, 7.977, 2.006], [4.087, 9.783, 9.036], [5.42, 7.688, 2.054], [5.082, 8.076, 7.31], [6.291, 1.478, 5.853], [5.361, 2.709, 9.954], [6.503, 1.826, 3.432], [7.816, 1.9, 10.006], [1.581, 0.628, 4.216], [8.707, 10.844, 10.474], [10.585, 10.969, 4.283], [4.457, 10.354, 0.226], [1.043, 1.621, 11.407], [9.218, 5.332, 0.229], [3.539, 5.973, 9.396], [1.501, 5.244, 4.806], [6.554, 2.224, 0.875], [9.987, 6.961, 7.73], [8.024, 4.159, 4.59], [7.625, 8.168, 7.048], [2.716, 9.477, 3.612], [3.23, 1.789, 5.996], [3.346, 9.687, 6.292], [10.312, 3.515, 4.437], [2.421, 5.395, 2.41], [4.114, 4.963, 4.421]], "Si": [[3.757, 2.627, 9.816], [7.445, 5.641, 4.896], [11.186, 1.976, 0.923], [1.494, 6.436, 1.57], [3.298, 5.42, 10.885], [2.012, 1.997, 4.953], [11.224, 5.995, 7.257], [6.325, 1.1, 1.997], [2.367, 9.075, 5.151], [2.669, 6.329, 8.103], [4.643, 4.987, 5.961], [10.758, 3.21, 5.966], [5.601, 6.997, 0.576], [9.064, 7.636, 6.548], [6.734, 2.8, 10.788], [9.741, 0.781, 7.491], [3.763, 8.939, 7.688], [5.03, 9.579, 10.35], [10.252, 4.911, 1.402], [7.123, 0.117, 6.295], [10.81, 10.093, 5.631], [6.467, 7.895, 3.294], [2.647, 4.655, 3.813], [9.111, 0.98, 10.282], [6.246, 8.673, 6.37], [0.371, 0.031, 3.295]]}}, "structure_relaxed_by_dft": {"cubic_cell_side_angstrom": 11.401, "positions_angstrom": {"B": [[7.468, 9.9, 1.752], [7.588, 10.132, 10.759], [1.427, 6.521, 5.229], [1.755, 9.174, 2.642], [9.2, 4.08, 3.884], [3.977, 11.289, 1.083], [6.837, 1.253, 4.599], [3.772, 2.589, 6.949], [7.84, 5.371, 0.065], [2.256, 1.042, 0.064]], "O": [[5.174, 8.025, 10.798], [6.158, 10.272, 6.554], [7.077, 6.408, 3.517], [11.245, 1.213, 2.332], [11.318, 6.096, 1.703], [9.734, 8.885, 5.787], [4.793, 0.542, 1.948], [7.122, 6.475, 0.438], [4.574, 5.728, 0.401], [7.194, 4.322, 10.879], [4.702, 3.529, 6.619], [7.572, 9.354, 0.503], [0.77, 10.095, 2.434], [10.681, 4.514, 6.885], [0.327, 6.833, 5.96], [6.476, 10.19, 9.968], [3.5, 5.765, 6.82], [6.148, 5.581, 5.896], [11.109, 3.586, 1.095], [8.7, 6.428, 5.516], [3.21, 1.268, 10.507], [9.812, 1.517, 0.195], [2.401, 3.047, 3.754], [1.981, 6.18, 0.03], [10.746, 11.047, 6.914], [2.401, 7.439, 4.995], [8.225, 0.198, 7.448], [3.072, 3.822, 10.671], [9.254, 4.644, 2.654], [7.713, 0.161, 4.74], [5.938, 8.313, 4.798], [1.128, 5.786, 8.195], [7.349, 11.266, 1.839], [0.828, 2.576, 5.862], [7.44, 9.082, 2.844], [2.527, 7.931, 7.995], [3.336, 2.509, 8.246], [0.884, 9.484, 5.515], [10.122, 1.091, 9.015], [9.762, 2.109, 6.593], [2.632, 0.225, 1.093], [1.747, 7.969, 1.992], [4.072, 9.781, 9.035], [5.393, 7.682, 2.058], [5.064, 8.069, 7.313], [6.298, 1.49, 5.872], [5.348, 2.714, 9.931], [6.495, 1.836, 3.434], [7.799, 1.895, 9.979], [1.582, 0.613, 4.206], [8.702, 10.836, 10.454], [10.565, 10.961, 4.28], [4.433, 10.328, 0.244], [1.034, 1.618, 11.391], [9.21, 5.336, 0.226], [3.552, 5.96, 9.372], [1.508, 5.24, 4.784], [6.531, 2.199, 0.861], [9.977, 6.956, 7.72], [8.014, 4.15, 4.59], [7.608, 8.155, 7.038], [2.73, 9.478, 3.594], [3.233, 1.776, 5.979], [3.342, 9.688, 6.283], [10.304, 3.506, 4.422], [2.419, 5.38, 2.385], [4.115, 4.949, 4.409]], "Si": [[3.745, 2.619, 9.804], [7.432, 5.629, 4.894], [11.166, 1.983, 0.92], [1.496, 6.435, 1.554], [3.294, 5.414, 10.863], [2.018, 1.984, 4.936], [11.214, 5.987, 7.249], [6.316, 1.094, 2.004], [2.378, 9.071, 5.128], [2.667, 6.322, 8.091], [4.636, 4.985, 5.953], [10.753, 3.201, 5.95], [5.586, 6.988, 0.581], [9.05, 7.628, 6.541], [6.72, 2.795, 10.769], [9.748, 0.773, 7.481], [3.747, 8.941, 7.684], [5.013, 9.571, 10.351], [10.24, 4.919, 1.401], [7.121, 0.117, 6.296], [10.805, 10.078, 5.621], [6.446, 7.882, 3.296], [2.65, 4.643, 3.791], [9.101, 0.986, 10.263], [6.226, 8.664, 6.367], [0.364, 0.032, 3.286]]}}, "run_times": ["melt and quench on the learned potential PET-MAD-S 1.6, 6 runs (100 to 103 atoms): 3,117 to 4,830 s each on 4 vCPUs (AMD EPYC, Intel Xeon).", "r²SCAN+rVV10 relaxation in VASP, 6 runs (100 to 103 atoms): 241 to 648 s each on 16 vCPUs (AMD EPYC, Intel Xeon).", "r²SCAN response to a field in VASP, 4 runs (100 to 103 atoms): 569 to 1,687 s each on 16 vCPUs (AMD EPYC, Intel Xeon).", "r²SCAN response to a field in VASP (again, by damped steps, as the Born charges had missed their sum rule), 3 runs (100 to 103 atoms): 1,011 to 1,129 s each on 16 vCPUs (Intel Xeon).", "r²SCAN+rVV10 force constants in VASP, 4 runs (100 to 103 atoms): 409 to 739 s each on 16 vCPUs (AMD EPYC, Intel Xeon).", "r²SCAN+rVV10 elastic constants in VASP, 6 runs (100 to 103 atoms): 703 to 1,034 s each on 16 vCPUs (AMD EPYC, Intel Xeon).", "HSE06 levels in VASP, 4 runs (100 to 103 atoms): 112 to 147 s each on 16 vCPUs (AMD EPYC, Intel Xeon).", "r²SCAN optical spectrum in VASP, 4 runs (100 to 103 atoms): 348 to 717 s each on 16 vCPUs (AMD EPYC, Intel Xeon)."]}